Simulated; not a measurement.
{"fragment": "SiHCl3", "formula": "SiHCl3", "face": "W(110)", "about": "Part of a network of reactions for the thermal atomic layer deposition of W on itself. The slab was cut from the crystal at rev-vdW-DF2's lattice (a = 3.172 Å), and is 6.7 Å thick, with its lowest 50% of atoms held. In rev-vdW-DF2's tests of this slab with Cl, CO and an adatom, a finer k-mesh than the energies' moved an energy of adsorption by up to 0.04 eV (2.1%), a wider cell (where the site was the same) by 0.010 eV (0.5%), and more held layers by 0.02 eV (0.8%), where the percentages are of those energies' mean size.", "method": "Plane-wave PAW DFT. rev-vdW-DF2 made the structures and vibrations, from starts that learned potentials proposed, and r²SCAN+rVV10, optB88-vdW and RPBE are single points on those structures. optB88-vdW is close kin to rev-vdW-DF2, so their agreement shows little, and RPBE has no dispersion, so it binds large fragments too weakly. A star marks what is adsorbed. Each fragment is alone in its cell on a clean face, where a film that grows is crowded and rough. Energies are electronic, with no zero-point energy unless they say so. The slab is W64, with its lowest 32 atoms held, in a cell of 1.14 nm² by 25 Å, with a dipole correction. Its k-mesh is 3×3 for structures and 3×3 for energies, which are extrapolated from a Gaussian smearing of 0.2 eV. Each energy had a search for lower electronic states. rev-vdW-DF2's also tested for a magnet, and the other methods have spin only where it found one. Free molecules and solids were relaxed in rev-vdW-DF2 too, in cells and meshes of their own, and each method has one cutoff for them and the slab. Atoms count as bonded within 1.22 times the sum of their covalent radii plus 0.1 Å, and hollows of different stacking aren't told apart. Wavenumbers are with the slab held still, so by the reduced mass the stretch of a bond to one of its atoms is too low, by up to about half where that atom is much the lighter.", "search": "The learned potential PET-MAD relaxed 112 starts, which were made by bringing the free molecule down onto the face, so a form that lies behind a barrier isn't among them. It then tried 64 changes to the lowest. Another learned potential relaxed 144 more starts. DFT relaxed 5 of the proposed structures.", "known_errors": ["Against 9 binding energies of H, O and small molecules on Ru, Rh and Ir, derived from measurements, the mean absolute error was 0.33 eV (29% of the mean size) in rev-vdW-DF2, 0.49 (43%) in r²SCAN+rVV10, 0.33 (29%) in optB88-vdW and 0.29 (25%) in RPBE. In rev-vdW-DF2, all of them were too strong. RPBE's error is mostly that of NH₃ and two alkanes, which it binds too weakly or not at all. In rev-vdW-DF2, 7 differences between them of over 0.2 eV (0.61 on average) were 25% off, and 100% had the right sign. So rev-vdW-DF2 missed our pass mark (0.2 eV and 25%, with differences under 50% off and 85% right in sign). Trends between faces are barely tested. No measured case had a halogen, a precursor or a large ligand, or was on Mo or a compound.", "A random 75 early fragments were searched again, about three times as hard and from another seed. In rev-vdW-DF2 that found a state over 0.1 eV lower (3% of a mean formation energy) in 6 of them, by at most 0.8 eV. The larger ones among them had had about 50 to 65 starts on PET-MAD, where later ones have 112."], "first_starts_that_became_something_else_on_PET-MAD": {"SiCl3* + H*": 28, "SiCl* + 2 Cl* + H*": 16, "SiHCl* + 2 Cl*": 1, "SiCl2* + Cl* + H*": 1}, "adsorption_energy_eV": {"reaction": "SiHCl3(g) → SiHCl3*", "rev-vdW-DF2": -0.56, "r²SCAN+rVV10": -0.72, "optB88-vdW": -0.58, "RPBE": 0.6, "range": "1.32 eV, 215% of their mean size (0.16 eV without RPBE)", "signs": "differ, but only by RPBE's"}, "formation_energy_eV": {"reaction": "3 HCl(g) + SiH4(g) → SiHCl3* + 3 H2(g)", "rev-vdW-DF2": -2.97, "r²SCAN+rVV10": -3.26, "optB88-vdW": -3.08, "RPBE": -1.54, "range": "1.72 eV, 63% of their mean size (0.29 eV without RPBE)", "signs": "agree"}, "desorption": {"about": "Whole, by detailed balance with an ideal gas, assuming that every collision sticks with no barrier, on 15 sites a nm². It may react sooner. The adsorbate's atoms vibrate harmonically on a rigid slab, with imaginary modes and those under 50 cm⁻¹ raised to that, which understates the entropy of what is loosely bound.", "°C": [200, 300, 400], "rev-vdW-DF2_zero_point_change_on_adsorbing_eV": 0.0, "free_energy_of_adsorption_at_10_Pa_eV": {"rev-vdW-DF2": [0.65, 0.89, 1.13], "r²SCAN+rVV10": [0.49, 0.73, 0.96], "optB88-vdW": [0.62, 0.86, 1.1]}, "log10_rate_constant_per_s": {"rev-vdW-DF2": [10.8, 11.6, 12.2], "r²SCAN+rVV10": [9.0, 10.2, 11.0], "optB88-vdW": [10.5, 11.4, 12.0], "range": [1.8, 1.4, 1.2]}, "unbound_at_this_structure_or_too_weakly_bound_for_a_rate_in": ["RPBE"]}, "in_rev-vdW-DF2": {"bonded": "Cl to 1 W (×3)", "bonds_to_the_slab_Å": {"Cl1–W(s)": [2.81], "Cl4–W(s)": [2.81], "Cl5–W(s)": [2.92]}, "own_bonds_Å": {"Cl1–Si2": 2.07, "Si2–H3": 1.48, "Si2–Cl4": 2.07, "Si2–Cl5": 2.05}, "bader_charge_e": -0.11, "bader_charges_e": {"Cl1": -0.75, "Si2": 2.75, "H3": -0.6, "Cl4": -0.75, "Cl5": -0.75}, "work_function_eV": {"clean": 5.02, "with_it": 3.97}, "d_band_centre_of_the_bonded_atoms_when_clean_eV": 0.0, "largest_move_of_a_slab_atom_Å": 0.05, "wavenumbers_cm-1": "47 48 54 56 73 88 156 164 206 420 520 528 699 709 2212", "structure_Å": "Cl1 0.00 0.00 2.84; Si2 1.74 0.84 3.56; H3 1.69 0.88 5.03; Cl4 1.96 2.77 2.84; Cl5 3.34 -0.28 2.91; W(s) 0.23 -0.04 0.04; W(s) 2.08 2.57 0.04; W(s) 3.00 -0.05 0.02"}, "doubts": ["Some of these results are doubtful; see the notes after them."], "notes_on_the_results": {"doubts": ["In DFT 2 of its 5 starts didn't stay whole, and the lowest of those became SiHCl2* + Cl*, so this minimum may be a high and short-lived one, whose energy is no guide to how strongly the face binds it."]}, "run_times": ["a search for a fragment's poses with the learned potential PET-MAD (69 atoms): 321 s on 16 vCPUs (AMD EPYC).", "relaxations with a learned potential, and not DFT (69 atoms): 21 s on one shared H100.", "rev-vdW-DF2 relaxation of a slab, 6 runs (64 to 69 atoms): 78 to 1,273 s each on 16 vCPUs (AMD EPYC, Intel Xeon).", "rev-vdW-DF2 single point on a slab, with a search for lower electronic states, 3 runs (64 to 69 atoms): 122 to 709 s each on 16 vCPUs (AMD EPYC, Intel Xeon).", "r²SCAN+rVV10 single point on a slab, with a search for lower electronic states, 2 runs (64 to 69 atoms): 151 to 517 s each on 16 vCPUs (AMD EPYC, Intel Xeon).", "optB88-vdW single point on a slab, with a search for lower electronic states, 2 runs (64 to 69 atoms): 44 to 45 s each on 16 vCPUs (AMD EPYC).", "RPBE single point on a slab, with a search for lower electronic states, 2 runs (64 to 69 atoms): 29 to 73 s each on 16 vCPUs (AMD EPYC, Intel Xeon).", "rev-vdW-DF2 force constants of an adsorbate by finite differences in the DFT code (69 atoms): 1,295 s on 16 vCPUs (AMD EPYC)."]}